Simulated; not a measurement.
{"formula": "LaY5S6", "space_group": "C2/m", "property": "plasma frequency and Fermi velocity", "method": {"name": "r²SCAN", "program": "The DFT code and BoltzTraP2 26.3.1", "known_error": "In our tests on 28 metals, its plasma frequencies missed the measured ones by 13% in the median and were mostly too high, most of all in the magnets Fe and FeSn, at 1.7 and 2.6 times the measured."}, "notes": ["BoltzTraP2 interpolated the bands from 14274 irreducible k-points. The sums over the Fermi surface are at 300 K, without spin–orbit coupling. The plasma frequency is Drude's, unscreened. All electrons are taken to have one mean free path λ, which isn't calculated. Correlations that make electrons heavier are left out."], "structure": {"cell": {"a": 6.844, "b": 11.863, "c": 6.841, "beta": 109.5}, "sites": [["La", "2a", 0, 0, 0], ["Y", "2d", 0, 0.5, 0.5], ["Y", "4g", 0, 0.3338, 0], ["Y", "4h", 0, 0.1623, 0.5], ["S", "4i", 0.2599, 0, 0.7456], ["S", "8j", 0.2418, 0.3273, 0.7423]], "relaxed_in": "r²SCAN", "starting_structure": "a calculated one from the Alexandria database"}, "values": {"plasma_frequency_eV": 5.81, "rms_fermi_velocity_1e5_m_per_s": 7.66, "resistivity_times_mean_free_path_1e-16_ohm_m2": 11.9, "lowest_plasma_frequency_eV": 5.72, "highest_plasma_frequency_eV": 5.93, "resistivity_times_mean_free_path_along_best_axis_1e-16_ohm_m2": 11.6, "resistivity_times_mean_free_path_along_worst_axis_1e-16_ohm_m2": 12.2}, "ground_state": {"method": "r²SCAN", "program": "dft", "energy_above_hull_meV_per_atom": 11, "magnetic_order": "none"}, "notes_on_the_results": {"notes": ["The plasma frequency is 5.93 eV at 6° from [101], 5.77 at 6° from [10−1] and 5.72 along b, with a root mean square of 5.81. On their own k-mesh, these sums have 0.48 states per eV and atom at the Fermi level.", "The resistivity times λ is 11.6 × 10⁻¹⁶ Ω m² at 11° from [101], 12.0 at 11° from [10−1] and 12.2 along b, with a harmonic mean of 11.9."]}, "run_times": {"this_property": ["r²SCAN single point with band energies, 22 runs (12 atoms, 192 k-points): from 13 s (bands at 94 k-points) to 56 s (bands at 1,586 k-points) on 16 vCPUs, summing to 13 min.", "BoltzTraP2, band interpolation and Boltzmann transport, 4 runs (12 atoms, 7 bands): from 9 s (94 irreducible k-points) to 27 s (1,810 irreducible k-points) on 4 vCPUs (AMD EPYC), summing to 59 s.", "BoltzTraP2, band interpolation and Boltzmann transport, 2 runs (12 atoms, 7 bands): 69 s (4,906 irreducible k-points) and 13 min (14,274 irreducible k-points) on 32 vCPUs (AMD EPYC).", "Together these used 11 vCPU-hours."]}}